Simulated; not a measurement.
{"title": "Cd dissolved in OsAl", "series": ["Cd in intermetallic compounds, on a host atom's site", "Guests in OsAl, on the Al site", "Guests in OsAl, on the Os site"], "method": "Plane-wave PAW DFT in our DFT code, in a neutral periodic cell of the ideal crystal, of fixed size, at 0 K, with no zero-point energy or spin–orbit coupling. The learned potential PET-MAD-S 1.6 proposed starting structures, and gives none of the values. r²SCAN relaxed them with quicker settings: a 2×2×2 k-mesh, a smearing of 0.2 eV, coarser grids, larger cores for a host's late metals, and plane waves that fade out around 390 eV. r²SCAN's energies are single points at those structures, on a 5×5×5 mesh (interpolated from a coarser one) with that cutoff at 570 eV and a search for lower electronic and magnetic states, and are extrapolated from a smearing of 0.1 eV to none. PBEsol, RPBE and optB86b-vdW gave single points on the coarse mesh, with spin only where r²SCAN has moments and with those structures stretched to each one's own lattice, and take r²SCAN's correction for the mesh.", "definitions": "A solution energy is that of putting one guest atom in the crystal, and is positive where that costs energy. The guest comes from hexagonal close-packed Cd. A removed host atom goes to a reservoir at either of two limits. Each is where the host meets that pure element (hexagonal close-packed Os; face-centred cubic Al) or, if that comes first, where the other element's vacancies cost nothing. Each method has its own limits, which are named as in r²SCAN. These are outer bounds, which ignore antisites, the host's other compounds and any that the guest would form. A relaxation volume is by how much the defect would swell a free crystal, from the cell's pressure. The strain energy is roughly what that swelling would take off the solution energy, and hasn't been taken off. A route's highest saddle includes the making of any vacancy, and so is its activation energy in equilibrium, along its easiest direction. Routes and sites that aren't listed aren't compared, and may be lower.", "known_errors": "These solution energies haven't been checked against measurements. In compounds, activation energies were on average 51% off the measured ones, and 9 of 10 were too high. That misses our mark for the values. In tests, a final mesh 1.6 times as dense moved 9 solution energies by 0.03 eV on average (0.9% of their size, and 0.06 eV at most). Cells of twice the size moved 15 solution energies by 0.05 eV on average (1.4% of their size, and 0.19 eV at most). VASP in our DFT code's place moved 9 solution energies by 0.01 eV on average (0.3% of their size, and 0.03 eV at most).", "doubts": ["Some of these results are doubtful; see the notes after them."], "host": {"name": "OsAl", "structure": "CsCl type", "space_group": "Pm-3m (221)", "r²SCAN lattice constants, Å": [2.998, 2.998, 2.998], "r²SCAN bulk modulus, GPa": 253, "supercell": "108 sites, at least 12.72 Å from their images", "formation energy, eV per atom": {"r²SCAN": -0.44, "PBEsol": -0.35, "RPBE": -0.36, "optB86b-vdW": -0.37}, "r²SCAN mean Bader charges, e": {"Os": -2.29, "Al": 2.29}, "r²SCAN chemical potentials, in eV from the pure elements'": {"Os-rich": {"Os": 0.0, "Al": -0.89}, "Al-rich": {"Os": -0.89, "Al": 0.0}}}, "sites": {"on the Os site": {"solution energy, eV": {"against pure Os": {"r²SCAN": 1.05, "PBEsol": 0.97, "RPBE": 1.18, "optB86b-vdW": 1.05}, "Os-rich": {"r²SCAN": 1.05, "PBEsol": 0.97, "RPBE": 1.18, "optB86b-vdW": 1.05}, "Al-rich": {"r²SCAN": 0.16, "PBEsol": 0.26, "RPBE": 0.46, "optB86b-vdW": 0.31}}, "agreement": "r²SCAN, PBEsol, RPBE and optB86b-vdW put its value against pure Os from 0.97 to 1.18 eV, a spread of 20% of r²SCAN's value.", "in r²SCAN": {"guest's nearest atoms' distances, Å": {"Al": [2.73, 2.73, 2.73, 2.73, 2.73, 2.73, 2.73, 2.73], "Os": [2.98, 2.98, 2.98, 2.98, 2.98, 2.98]}, "guest's Bader charge, e": -0.43, "guest's Bader volume, Å³": 17.4, "guest's moment, μB": 0.0, "relaxation volume, Å³": 6.1, "those distances in the perfect crystal, Å": {"Al": [2.6, 2.6, 2.6, 2.6, 2.6, 2.6, 2.6, 2.6], "Os": [3.0, 3.0, 3.0, 3.0, 3.0, 3.0]}, "guest's distance from the site, Å": 0.0, "largest move of a host atom, Å": 0.13, "strain energy of the fixed cell, eV": 0.02, "atoms around the guest (x y z from it, Å)": "Al 1.58 -1.58 1.57; Al 1.58 1.58 1.57; Al -1.58 -1.58 1.57; Al -1.58 1.58 1.57; Al 1.58 1.58 -1.57; Al 1.58 -1.58 -1.57; Al -1.58 1.58 -1.57; Al -1.58 -1.58 -1.57; Os 0.00 0.00 -2.98; Os 0.00 0.00 2.98; Os 0.00 -2.98 0.00; Os 2.98 0.00 0.00; Os -2.98 0.00 0.00; Os 0.00 2.98 0.00"}}, "on the Al site": {"solution energy, eV": {"against pure Al": {"r²SCAN": 3.54, "PBEsol": 3.22, "RPBE": 3.39, "optB86b-vdW": 3.25}, "Os-rich": {"r²SCAN": 2.66, "PBEsol": 2.52, "RPBE": 2.67, "optB86b-vdW": 2.51}, "Al-rich": {"r²SCAN": 3.54, "PBEsol": 3.22, "RPBE": 3.39, "optB86b-vdW": 3.25}}, "agreement": "r²SCAN, PBEsol, RPBE and optB86b-vdW put its value against pure Al from 3.22 to 3.54 eV, a spread of 9% of r²SCAN's value.", "in r²SCAN": {"guest's nearest atoms' distances, Å": {"Os": [2.66, 2.66, 2.66, 2.66, 2.66, 2.66, 2.66, 2.66], "Al": [3.0, 3.0, 3.01, 3.01, 3.01, 3.01]}, "guest's Bader charge, e": 0.32, "guest's Bader volume, Å³": 12.6, "guest's moment, μB": 0.0, "relaxation volume, Å³": 6.1, "those distances in the perfect crystal, Å": {"Os": [2.6, 2.6, 2.6, 2.6, 2.6, 2.6, 2.6, 2.6], "Al": [3.0, 3.0, 3.0, 3.0, 3.0, 3.0]}, "guest's distance from the site, Å": 0.0, "largest move of a host atom, Å": 0.06, "strain energy of the fixed cell, eV": 0.02, "atoms around the guest (x y z from it, Å)": "Os 1.54 -1.54 -1.53; Os 1.54 1.54 -1.53; Os -1.54 1.54 1.53; Os 1.54 1.54 1.53; Os -1.54 -1.54 -1.53; Os -1.54 -1.54 1.53; Os 1.54 -1.54 1.53; Os -1.54 1.54 -1.53; Al 0.00 0.00 -3.00; Al 0.00 0.00 3.00; Al 3.01 0.00 0.00; Al 0.00 -3.01 0.00; Al -3.01 0.00 0.00; Al 0.00 3.01 0.00"}}}, "compared": {"Os-rich": {"lowest of these sites": {"r²SCAN": "Os site", "PBEsol": "Os site", "RPBE": "Os site", "optB86b-vdW": "Os site"}, "each route's highest saddle over the guest on its lowest site, eV": {"by Os vacancies": {"r²SCAN": 4.25, "PBEsol": 4.27, "RPBE": 3.86, "optB86b-vdW": 4.06}, "by Al vacancies": {"r²SCAN": 7.18, "PBEsol": 7.16, "RPBE": 6.54, "optB86b-vdW": 6.83}}, "lowest of these routes": {"r²SCAN": "by Os vacancies", "PBEsol": "by Os vacancies", "RPBE": "by Os vacancies", "optB86b-vdW": "by Os vacancies"}}, "Al-rich": {"lowest of these sites": {"r²SCAN": "Os site", "PBEsol": "Os site", "RPBE": "Os site", "optB86b-vdW": "Os site"}, "each route's highest saddle over the guest on its lowest site, eV": {"by Os vacancies": {"r²SCAN": 3.36, "PBEsol": 3.57, "RPBE": 3.14, "optB86b-vdW": 3.32}, "by Al vacancies": {"r²SCAN": 9.83, "PBEsol": 9.28, "RPBE": 8.72, "optB86b-vdW": 9.04}}, "lowest of these routes": {"r²SCAN": "by Os vacancies", "PBEsol": "by Os vacancies", "RPBE": "by Os vacancies", "optB86b-vdW": "by Os vacancies"}}}, "notes_on_the_results": {"doubts": ["The route by Os vacancies has doubts, which its own record lists.", "The route by Al vacancies has doubts, which its own record lists."]}, "run_times": ["r²SCAN relaxation of the perfect supercell, in our DFT code (108 atoms): 31 s on 16 vCPUs (AMD EPYC).", "r²SCAN single points at the full cutoff, on the fine mesh with a search for lower electronic states, and on the coarse mesh, in our DFT code, 3 runs (108 atoms): 37 to 38 s each on one H100.", "single points in PBEsol, RPBE, optB86b-vdW, in our DFT code, 3 runs (108 atoms): 13 to 22 s each on one H100.", "relaxations of a reference crystal or molecule in each functional, in our DFT code, 8 runs (1 to 2 atoms): 6 to 29 s each on 8 vCPUs (AMD EPYC, AMD EPYC 9755).", "a search for single sites' forms with the learned potential PET-MAD-S 1.6, which only proposes structures, 2 runs (108 atoms): 58 to 164 s each on 4 vCPUs (AMD EPYC).", "r²SCAN relaxations of one site, in our DFT code, 2 runs (108 atoms): 49 to 70 s each on 8 vCPUs (AMD EPYC 9755)."]}